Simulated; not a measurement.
{"formula": "ZnCoAs2O7", "space_group": "P2_1/c", "property": "electric field gradients and quadrupole couplings", "method": {"name": "r²SCAN+U (U = 2.3 eV on Co)", "program": "dft", "known_error": "In our tests on 74 crystals, none a known magnet or with a U, 83 quadrupole couplings lay typically 10% from the measured ones, but small ones can be far off, and in four salts with nearly degenerate d orbitals Fe's Mössbauer splittings were mostly 1.6 to 3 times too large."}, "notes": ["The gradients are for atoms at rest. Vzz is the tensor's principal value of largest size. A coupling is the size of eQVzz/h, for the isotope's tabulated quadrupole moment Q (Stone, IAEA, INDC(NDS)-0833, 2021). A site's number counts its element's sites in the structure's order.", "The gradients are those of the magnetic state, whose order, uneven filling of the orbitals or slight distortion can give a site a gradient or an asymmetry that the structure's symmetry forbids. Where it makes a site's atoms differ, the largest is given. An NQR line leaves out the hyperfine field of that order, which would split it.", "The remaining notes are on the crystal's structure and ground state.", "In our tests on oxides, the gap in r²SCAN with a U missed measured ones by 0.5 eV on average, and was about as often too wide as too narrow.", "r²SCAN+U can choose the wrong magnetic order, or give one to a crystal that really has none."], "caution": "The crystal's structure or ground state is in some doubt; see the notes after the results.", "structure": {"cell": {"a": 7.208, "b": 8.535, "c": 9.576, "beta": 114.49}, "sites": [["Zn", "4e", 0.2312, 0.0676, 0.1157], ["Co", "4e", 0.3047, 0.0568, 0.6706], ["As", "4e", 0.0468, 0.7384, 0.7309], ["As", "4e", 0.48, 0.7314, 0.0366], ["O", "4e", 0.0208, 0.5926, 0.6064], ["O", "4e", 0.0928, 0.59, 0.1723], ["O", "4e", 0.1486, 0.2437, 0.7168], ["O", "4e", 0.2436, 0.6735, 0.9007], ["O", "4e", 0.3615, 0.2418, 0.5518], ["O", "4e", 0.4569, 0.5977, 0.6146], ["O", "4e", 0.4786, 0.0794, 0.3428]], "relaxed_in": "r²SCAN+U (U = 2.3 eV on Co)", "starting_structure": "a calculated one from the Materials Project"}, "values": {"sites": {"Zn": {"Vzz_1e21_V_per_m2": -3.1, "asymmetry": 0.44, "isotope": "67Zn", "quadrupole_coupling_size_MHz": 9.16, "highest_NQR_line_MHz": 2.65}, "Co": {"Vzz_1e21_V_per_m2": -8.48, "asymmetry": 0.66, "isotope": "59Co", "quadrupole_coupling_size_MHz": 86.2, "highest_NQR_line_MHz": 17.6}, "As1": {"Vzz_1e21_V_per_m2": 13.4, "asymmetry": 0.22, "Vzz_axis": "towards a neighbouring O", "isotope": "75As", "quadrupole_coupling_size_MHz": 101, "highest_NQR_line_MHz": 50.7}, "As2": {"Vzz_1e21_V_per_m2": 12.3, "asymmetry": 0.08, "Vzz_axis": "towards a neighbouring O", "isotope": "75As", "quadrupole_coupling_size_MHz": 92.1, "highest_NQR_line_MHz": 46.1}, "O1": {"Vzz_1e21_V_per_m2": 13.4, "asymmetry": 0.62, "isotope": "17O", "quadrupole_coupling_size_MHz": 8.28, "highest_NQR_line_MHz": 2.33}, "O2": {"Vzz_1e21_V_per_m2": 14.8, "asymmetry": 0.29, "isotope": "17O", "quadrupole_coupling_size_MHz": 9.15, "highest_NQR_line_MHz": 2.7}, "O3": {"Vzz_1e21_V_per_m2": 13.4, "asymmetry": 0.4, "isotope": "17O", "quadrupole_coupling_size_MHz": 8.28, "highest_NQR_line_MHz": 2.41}, "O4": {"Vzz_1e21_V_per_m2": 15.6, "asymmetry": 0.46, "isotope": "17O", "quadrupole_coupling_size_MHz": 9.66, "highest_NQR_line_MHz": 2.79}, "O5": {"Vzz_1e21_V_per_m2": 13.7, "asymmetry": 0.41, "isotope": "17O", "quadrupole_coupling_size_MHz": 8.45, "highest_NQR_line_MHz": 2.46}, "O6": {"Vzz_1e21_V_per_m2": 13.8, "asymmetry": 0.49, "isotope": "17O", "quadrupole_coupling_size_MHz": 8.53, "highest_NQR_line_MHz": 2.45}, "O7": {"Vzz_1e21_V_per_m2": 13.7, "asymmetry": 0.34, "isotope": "17O", "quadrupole_coupling_size_MHz": 8.51, "highest_NQR_line_MHz": 2.5}}}, "ground_state": {"method": "r²SCAN+U", "program": "dft", "energy_above_hull_meV_per_atom": 17, "magnetic_order": "antiferromagnetic"}, "notes_on_the_results": {"notes": ["By Löwdin's projections, As1's p orbital along the axis of Vzz holds 0.65 electrons, and the two across it 0.66 each on average; As2's p orbital along the axis of Vzz holds 0.65 electrons, and the two across it 0.66 each on average. These counts move charge from anions to cations, so they compare only between sites with like neighbours, and to about 0.03 electron. In our tests an imbalance of under 0.2 electron followed the gradient poorly.", "The remaining notes are on the crystal's structure and ground state.", "The electrons with a U may settle in several states, and this is the lowest that a search found in this cell."]}, "run_times": {"this_property": ["r²SCAN+U single point with electric field gradients (44 atoms, 72 k-points, spin-polarised): 3.8 min on 16 vCPUs (AMD EPYC).", "r²SCAN+U single point (44 atoms, 72 k-points, spin-polarised): 3.8 min on 16 vCPUs (AMD EPYC).", "Together these used 2.0 vCPU-hours."]}}